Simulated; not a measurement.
{"formula": "SrSnO3", "space_group": "I4/mcm", "property": "point defect", "of": {"defect": "interstitial Sr"}, "method": {"name": "r²SCAN supercell at one k-point, searched from several starting structures in PBEsol, corrected for its size, and set against HSE06's band edges", "program": "VASP 6.6.1, with our DFT code for the band edges and the permittivity, and pydefect 0.10.1 for the correction", "known_error": "This sort of defect wasn't checked systematically, but donors' levels deeper than 0.1 eV were 0.4 eV from measured ones on average, and anion vacancies' 0.6 eV; formation energies were 0.5 eV off for Schottky and Frenkel pairs, nearly all in halides, and a like calculation of neutral oxygen vacancies was 0.8 eV off."}, "notes": ["Charges from +2 to 0 were calculated, in a supercell of 60 atoms whose images lie 9.9 Å apart. There, at one mean-value k-point, away from Γ, VASP relaxed six defect structures with PBEsol, and then, with r²SCAN, the best at each charge that the defect held. A relaxation stops, often at its first step in the second functional, once it is predicted to gain under 4 meV more in the first or 8 meV in the second, and that gain is counted. One that runs out of steps may have up to 50 meV left. The size correction (after Kumagai and Oba) uses a static permittivity of 15.2 to 18.8 by axis.", "O₂ is taken as no richer than at 1000 K and 1 bar, and all else is at 0 K.", "Only its likeliest places were calculated, so a lower one may have been missed. Only the nearest neighbours are listed, so longer bonds may be left out. HSE06 often makes so wide a gap too narrow, by a few tenths of an eV or, in the widest, by over 2 eV, so levels may lie further from one edge or both than is given, and one just inside the true gap may be missed. The edges' error also passes into the formation energies of charged states, and of those with a shallow or localised carrier.", "The remaining notes are on the crystal's structure and ground state.", "A real form can lie above another if it is made at high pressure or temperature. DFT can also misrank two forms, as r²SCAN puts rutile above anatase, and hcp Co above bcc.", "The gap in r²SCAN is typically 20 to 30% too narrow, by our tests."], "caution": "Some of these results are doubtful; see the notes after them.", "values": {"host_band_gap_eV": 3.48, "stable_charges": [2, 1, 0], "further_charges_may_be_stable": true, "transition_levels": [{"charges": "+2/+1", "above_valence_band_eV": 3.42, "below_conduction_band_eV": 0.05, "kind": "shallow donor"}, {"charges": "+1/0", "above_valence_band_eV": 3.46, "below_conduction_band_eV": 0.01, "kind": "shallow donor"}], "formation_energy_with_fermi_level_at_valence_band_top_eV": {"+2": 0.78, "+1": 4.21, "0": 7.67}, "formation_energy_with_fermi_level_in_mid_gap_eV": 4.26, "growth_for_these_energies": {"favours_the_defect": "most", "chemical_potentials_from_elements_at_0_K_eV": {"Sr": -3.02}, "in_equilibrium_with": ["elemental Sn", "solid Sr₃Sn₂O₇ from the Materials Project"]}, "opposite_growth": {"chemical_potentials_from_elements_at_0_K_eV": {"Sr": -5.67}, "in_equilibrium_with": ["O₂ gas at 1000 K and 1 bar", "solid SnO₂ from the Materials Project"], "adds_to_formation_energy_eV": 2.65}}, "structure": {"cell": {"a": 5.675, "c": 8.225}, "sites": [["Sr", "4b", 0, 0.5, 0.25], ["Sn", "4c", 0, 0, 0], ["O", "4a", 0, 0, 0.25], ["O", "8h", 0.1979, 0.6979, 0]], "relaxed_in": "r²SCAN", "starting_structure": "a calculated one from the Materials Project"}, "ground_state": {"method": "r²SCAN", "program": "our DFT code", "energy_above_hull_meV_per_atom": 7, "magnetic_order": "none"}, "notes_on_the_results": {"notes": ["Aligned by the mean electrostatic potential, HSE06's valence-band top lies 0.82 eV below r²SCAN's, and its conduction-band bottom 0.09 eV above r²SCAN's, whose gap is 2.57 eV with the supercell's settings. These values leave out spin–orbit coupling, which hardly changes the ground state's gap. Unless it is said below, a deep level stays put while those edges move, so its depth changes by that edge's shift.", "The level (+2/+1) is shallow: no deeper state of its electron was found by a search that began in PBEsol, and a hydrogen-like model with a calculated band mass of 0.31 free-electron masses binds it by roughly 0.054 eV. The level (+1/0) is shallow: no deeper state of its electron was found by a search that began in PBEsol, and a hydrogen-like model with a calculated band mass of 0.31 free-electron masses binds it by roughly 0.014 eV.", "At a charge of +2, it has 6 O at 2.28 to 2.66 Å and 1 Sr at 2.54 Å, and one Sr atom has moved 1.3 Å away from it.", "From its element at 0 K, whatever else that would form, it costs 3.02 eV less.", "No run was made at a negative charge, since the search stops where PBEsol shows no level of the defect's own for more electrons, so such a state isn't ruled out.", "The remaining notes are on the crystal's structure and ground state.", "The crystal lies 7 meV per atom above another structure of this formula, a measured one (COD 9014162) in space group Pnma."]}, "run_times": {"this_property": ["Our DFT code, HSE06 single point with band energies (10 atoms, 75 k-points, bands at 3 k-points): 27 s on 16 vCPUs (AMD EPYC).", "Our DFT code, r²SCAN single point with band energies (10 atoms, 5×5×5 k-mesh, bands at 4 k-points): 6 s on 4 vCPUs (AMD EPYC).", "Our DFT code, r²SCAN DFPT Γ-point phonons, permittivity and Born charges with their ground state (10 atoms, 5×5×5 k-mesh, further k-points of its own for the field's response): 19 s on 16 vCPUs (AMD EPYC).", "pydefect, finite-size charge corrections, 5 runs: 2 to 3 s each on 4 vCPUs (AMD EPYC), summing to 12 s.", "Its runs, timed or not, include those on the perfect crystal, and any on an element, but not those behind its hull of competing phases."]}}